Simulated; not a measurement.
{"formula": "Ba2PtZrO6", "space_group": "Fm-3m", "property": "phonon spectrum", "method": {"name": "harmonic phonons by finite displacements in r²SCAN", "program": "The DFT code for the forces and phonopy 4.13 for the interpolation, with our own scripts for the force constants and sums", "known_error": "In our tests of r²SCAN on insulators without moments, the highest optical frequency at Γ, without any longitudinal shift, was typically 1.3% from the measured one (91 crystals) and the entropy at 298 K 1.2% (62), with nine in ten within about 6 and 4%, but one soft polar mode was 30% too low."}, "notes": ["The force constants are from frozen waves at 6 distinct wavevectors, on a superlattice that is at least 16 Å across.", "The LO–TO splitting is from Born charges and ε∞ found by perturbation theory with r²SCAN.", "The sums over the modes are given whether or not the crystal survives to each temperature, and leave out anharmonicity and thermal expansion.", "An instability between the calculated wavevectors could be missed, as could a weak one to a uniform strain.", "The Debye temperature is that of a Debye spectrum with the same mean frequency, and can lie far from the usual one, which rests on the sound waves.", "The dispersion's lines are in the reciprocal axes of the conventional cell, and run from Γ up to the wave that doubles the primitive cell. A point with * is interpolated, which is least sure for the lowest branches, and can make a real mode imaginary. At ζ = 0 the longitudinal modes have their shift for that direction.", "The values leave out spin–orbit coupling.", "The remaining notes are on the crystal's structure and ground state.", "In our tests on compounds of Rh, Ir, Pd, Pt or Au with oxygen or a halogen, the gap in r²SCAN was typically 30 to 50% narrower than HSE06's, which may itself be too wide.", "With spin–orbit coupling a gap in r²SCAN is usually too narrow, so it needn't be nearer the real one than the gap without."], "structure": {"cell": {"a": 8.211}, "sites": [["Ba", "8c", 0.25, 0.25, 0.25], ["Pt", "4a", 0, 0, 0], ["Zr", "4b", 0.5, 0.5, 0.5], ["O", "24e", 0.2464, 0, 0]], "relaxed_in": "r²SCAN", "starting_structure": "a calculated one from the Alexandria database"}, "values": {"has_imaginary_modes": false, "highest_frequency_cm-1": 780, "optical_frequencies_at_gamma_cm-1": [118, 118, 118, 125, 125, 125, 129, 129, 129, 255, 255, 255, 299, 299, 299, 333, 333, 333, 346, 346, 346, 546, 546, 546, 682, 682, 778], "frequencies_at_zone_boundary_cm-1": {"L": [90, 90, 98, 100, 100, 117, 151, 151, 183, 187, 187, 203, 223, 264, 264, 264, 306, 306, 311, 311, 356, 356, 396, 407, 596, 596, 670, 670, 739, 771], "X": [93, 94, 94, 97, 97, 128, 128, 152, 152, 164, 217, 239, 239, 257, 257, 284, 284, 321, 322, 322, 341, 341, 394, 407, 547, 547, 549, 682, 727, 772]}, "dispersion_cm-1": {"(ζ, 0, 0)": {"ζ = 0": [0, 0, 0, 118, 118, 118, 125, 125, 129, 129, 129, 143, 255, 255, 277, 299, 299, 299, 333, 333, 346, 346, 346, 384, 546, 546, 682, 682, 719, 778], "ζ = 1/2": [62, 62, 106, 110, 110, 113, 124, 124, 141, 171, 190, 190, 233, 264, 264, 282, 282, 311, 325, 325, 352, 352, 372, 404, 546, 546, 644, 682, 731, 774], "ζ = 1": [93, 94, 94, 97, 97, 128, 128, 152, 152, 164, 217, 239, 239, 257, 257, 284, 284, 321, 322, 322, 341, 341, 394, 407, 547, 547, 549, 682, 727, 772]}, "(ζ, ζ, 0)": {"ζ = 0": [0, 0, 0, 118, 118, 118, 125, 125, 129, 129, 129, 143, 255, 255, 277, 299, 299, 299, 333, 333, 346, 346, 346, 384, 546, 546, 682, 682, 719, 778], "ζ = 1/2": [80, 82, 98, 107, 107, 124, 129, 151, 169, 190, 191, 197, 229, 249, 265, 283, 291, 308, 318, 333, 345, 351, 390, 408, 546, 596, 660, 670, 735, 771], "ζ = 1": [93, 94, 94, 97, 97, 128, 128, 152, 152, 164, 217, 239, 239, 257, 257, 284, 284, 321, 322, 322, 341, 341, 394, 407, 547, 547, 549, 682, 727, 772]}, "(ζ, ζ, ζ)": {"ζ = 0": [0, 0, 0, 118, 118, 118, 125, 125, 129, 129, 129, 143, 255, 255, 277, 299, 299, 299, 333, 333, 346, 346, 346, 384, 546, 546, 682, 682, 719, 778], "ζ = 1/4*": [60, 60, 97, 108, 113, 113, 136, 136, 145, 163, 164, 164, 254, 254, 258, 286, 302, 302, 324, 324, 352, 352, 368, 401, 568, 568, 676, 676, 714, 780], "ζ = 1/2": [90, 90, 98, 100, 100, 117, 151, 151, 183, 187, 187, 203, 223, 264, 264, 264, 306, 306, 311, 311, 356, 356, 396, 407, 596, 596, 670, 670, 739, 771]}}, "density_of_states": {"bin_width_cm-1": 40, "percent_of_modes": [0, 2, 15, 11, 8, 6, 10, 8, 12, 3, 3, 0, 0, 3, 4, 1, 4, 1, 3, 3]}, "mean_frequency_cm-1": 311, "mean_frequency_by_element_cm-1": {"Ba": 110, "Pt": 202, "Zr": 235, "O": 409}, "debye_temperature_of_the_mean_frequency_K": 596, "widest_gap_cm-1": 137, "branch_groups": [{"branches": 24, "range_cm-1": [0, 409], "kinetic_energy_percent": {"O": 51, "Ba": 25, "Zr": 12, "Pt": 12}}, {"branches": 4, "range_cm-1": [546, 682], "kinetic_energy_percent": {"O": 96}}, {"branches": 1, "range_cm-1": [713, 739], "kinetic_energy_percent": {"O": 96}}, {"branches": 1, "range_cm-1": [770, 780], "kinetic_energy_percent": {"O": 99}}], "zero_point_energy_meV_per_atom": 57.8, "vibrational_free_energy_meV_per_atom": {"50 K": 58, "100 K": 56, "200 K": 44, "298 K": 25, "600 K": -73, "1000 K": -260}, "vibrational_entropy_J_per_K_mol_atoms": {"50 K": 1.6, "100 K": 6.2, "200 K": 15.5, "298 K": 22.9, "600 K": 38.3, "1000 K": 50.6}, "isochoric_heat_capacity_J_per_K_mol_atoms": {"50 K": 3.8, "100 K": 9.8, "200 K": 16.9, "298 K": 20.2, "600 K": 23.5, "1000 K": 24.4}, "isochoric_specific_heat_at_298_K_J_per_g_K": 0.307, "mean_on_site_force_constant_N_per_m": {"Ba": 110, "Pt": 633, "Zr": 347, "O": 191}, "rms_displacement_along_one_axis_at_298_K_Å": {"Ba": 0.074, "Pt": 0.045, "Zr": 0.054, "O": 0.08}, "rms_displacement_along_one_axis_at_0_K_Å": {"Ba": 0.035, "Pt": 0.023, "Zr": 0.031, "O": 0.057}}, "ground_state": {"method": "r²SCAN", "program": "dft", "energy_above_hull_meV_per_atom": 0, "magnetic_order": "none"}, "notes_on_the_results": {"notes": ["The optical frequencies at Γ are without the shift of the longitudinal modes, which takes none above the highest.", "The zone's boundary is listed only where a wave doubles the cell. The softest mode there has 87% of its kinetic energy on Ba and 11% on Zr, and moves the atoms mostly across the wavevector. Ba moves furthest."]}, "run_times": {"this_property": ["r²SCAN single point (10 atoms, 256 k-points): 8 s on 4 vCPUs (AMD EPYC).", "r²SCAN single point, 24 runs: from 9 s (10 atoms, 256 k-points) to 57 s (40 atoms, 64 k-points) on 16 vCPUs, summing to 10 min.", "r²SCAN DFPT permittivity and Born charges with their ground state (10 atoms, 5×5×5 k-mesh, further k-points of its own for the field's response): 35 s on 4 vCPUs (AMD EPYC).", "phonopy, phonon spectrum and thermal properties from given force constants (10 atoms): 2 s on 4 vCPUs (AMD EPYC).", "phonopy, phonon density of states from given force constants (10 atoms): 2 s on 4 vCPUs (AMD EPYC).", "phonopy, phonon dispersion from given force constants (10 atoms): 2 s on 4 vCPUs (AMD EPYC).", "Together these used 2.7 vCPU-hours."]}}